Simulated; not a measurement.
{"formula": "ScOCl", "space_group": "Pmmn", "property": "point defect", "of": {"defect": "Ni on Sc's site"}, "method": {"name": "HSE06 supercell at one k-point, with the atoms held where r²SCAN+rVV10 left them after a search in PBEsol, and corrected for its size", "program": "VASP 6.6.1, with our DFT code for the band gap and the permittivities, and pydefect 0.10.1 for the correction", "known_error": "Twelve levels of V to Ni in five semiconductors, none an oxide or halide, lay 0.2 eV too near the valence band on average and up to 0.75."}, "notes": ["Charges from +3 to −3 were calculated, in a supercell of 48 atoms whose images lie 10.5 Å apart. There, at one mean-value k-point, away from Γ, VASP relaxed 37 defect structures with PBEsol, and then, with r²SCAN+rVV10, the best at each charge that the defect held. A relaxation stops, often at its first step in the second functional, once it is predicted to gain under 4 meV more in the first or 8 meV in the second, and that gain is counted. One that runs out of steps may have up to 50 meV left. The size correction (after Kumagai and Oba) uses a static permittivity of 4.5 to 12.5 by axis.", "Where Ni has a partly filled d or f shell, its levels are less sure, since its structures and spins come from semilocal functionals, and a hybrid too can misplace such a shell.", "Only the nearest neighbours are listed, so longer bonds may be left out.", "The remaining notes are on the crystal's structure and ground state.", "The gap in r²SCAN+rVV10 is typically 20 to 30% too narrow, by our tests."], "caution": "Some of these results are doubtful; see the notes after them.", "values": {"host_band_gap_eV": 6.0, "stable_charges": [1, 0, -1, -2], "transition_levels": [{"charges": "+1/0", "above_valence_band_eV": 0.79, "below_conduction_band_eV": 5.2}, {"charges": "0/-1", "above_valence_band_eV": 1.29, "below_conduction_band_eV": 4.71}, {"charges": "-1/-2", "above_valence_band_eV": 5.37, "below_conduction_band_eV": 0.63}]}, "structure": {"origin_choice": 2, "cell": {"a": 3.46, "b": 3.941, "c": 8.097}, "sites": [["Sc", "2a", 0.25, 0.25, 0.1162], ["O", "2b", 0.25, 0.75, 0.0384], ["Cl", "2b", 0.25, 0.75, 0.6606]], "relaxed_in": "r²SCAN+rVV10", "starting_structure": "a calculated one from the Materials Cloud three-dimensional crystals database, as copied in the data set Massive Atomic Diversity"}, "ground_state": {"method": "r²SCAN+rVV10", "program": "our DFT code", "energy_above_hull_meV_per_atom": 18, "magnetic_order": "none"}, "notes_on_the_results": {"notes": ["VASP then ran HSE06 on seven of the defect's structures and on the perfect cell, with the atoms held. Those are the states that were stable in r²SCAN or might become so, with any other spin that lay lowest in PBEsol but that neither of the two could hold, and the hybrid hasn't tested any other charge. The valence-band top is the perfect cell's highest level, moved by r²SCAN's step from its k-point to the true top, and the gap of 6.0 eV is HSE06's by our DFT code.", "As the Fermi level rises through the gap, the defect's charge goes from +1 to 0, then −1, then −2. (+1/0) lies 0.79 eV above the valence-band top and 5.20 eV below the conduction-band bottom. (0/−1) lies 1.29 eV above the valence-band top and 4.71 eV below the conduction-band bottom. (−1/−2) lies 5.37 eV above the valence-band top and 0.63 eV below the conduction-band bottom.", "Counting from the valence-band top, the study from r²SCAN+rVV10's energies, in the same gap, has (+1/0) at 1.32 eV; (0/−1) at 1.73 eV; (−1/−2) at 5.20 eV; (−2/−3) at 5.54 eV.", "At a charge of −1, with two unpaired electrons and 87% of the atoms' spin on one Ni, it has 4 O at 2.07 to 2.22 Å and 2 Cl at 2.38 Å, where Sc had 4 O at 2.07 to 2.14 Å and 2 Cl at 2.50 Å. At a charge of −2, with one unpaired electron and 91% of the atoms' spin on one Ni, it has 2 O at 1.96 to 2.10 Å and 2 Cl at 2.25 to 2.41 Å, where Sc had 4 O at 2.07 to 2.14 Å and 2 Cl at 2.50 Å (of which 2 O are now 2.80 to 3.23 Å away), and lies 0.8 Å off the site. At a charge of 0, with one unpaired electron and 76% of the atoms' spin on one Ni, it has 4 O at 1.97 to 2.09 Å and 2 Cl at 2.23 to 2.26 Å, where Sc had 4 O at 2.07 to 2.14 Å and 2 Cl at 2.50 Å. At a charge of +1, it has 4 O at 1.92 to 1.95 Å and 2 Cl at 2.24 Å, where Sc had 4 O at 2.07 to 2.14 Å and 2 Cl at 2.50 Å.", "In HSE06 some of the charge is in a band at a charge of +3, so that state is left out.", "In r²SCAN another spin lay about as low at a charge of 0. The hybrid may not have been run with that spin, so such a charge may be more stable than it seems here.", "HSE06 often makes so wide a gap too narrow, by a few tenths of an eV or, in the widest, by over 2 eV, so levels may lie further from one edge or both than is given, and one just inside the true gap may be missed.", "The remaining notes are on the crystal's structure and ground state.", "The crystal lies 18 meV per atom above another structure of this formula, one built by analogy with a form of YOCl, in space group R-3m."]}, "run_times": {"this_property": ["Our DFT code, r²SCAN single point, 2 runs (6 atoms): 5 s (80 k-points) and 8 s (336 k-points) on 4 vCPUs (AMD EPYC).", "Our DFT code, r²SCAN single point with band energies, 2 runs (6 atoms, 80 k-points): 5 s (bands at 4 k-points) and 9 s (bands at 127 k-points) on 4 vCPUs (AMD EPYC).", "Our DFT code, HSE06 single point with band energies (6 atoms, 64 k-points, bands at 3 k-points): 24 s on 16 vCPUs (Intel Xeon).", "Our DFT code, r²SCAN single point with band energies (6 atoms, 216 k-points, bands at 4 k-points): 6 s on 4 vCPUs (Intel Xeon).", "Our DFT code, r²SCAN DFPT Γ-point phonons, permittivity and Born charges with their ground state (6 atoms, 80 k-points, further k-points of its own for the field's response): 29 s on 4 vCPUs (Intel Xeon).", "pydefect, finite-size charge corrections, 54 runs: 1 to 3 s each on 4 vCPUs, summing to 1.9 min.", "Its runs, timed or not, include those on the perfect crystal, and the semilocal search for the defect's structures."]}}